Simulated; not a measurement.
{"formula": "As2Te3", "space_group": "R-3m", "property": "lattice thermal conductivity", "of": {"temperature_K": 300}, "method": {"name": "harmonic phonons by finite displacements in r²SCAN+rVV10", "program": "Our DFT code for the forces and phonopy 4.13 for the interpolation, with our own scripts for the force constants and sums", "known_error": "In our tests of r²SCAN, 11 of 136 crystals with a measured structure had an imaginary mode, and in 7 crystals whose lowest mode was at 20i to 73i cm⁻¹, VASP's lay within 9 cm⁻¹ of it."}, "notes": ["Wavevectors q are in the reciprocal axes of the conventional cell.", "The values leave out spin–orbit coupling.", "The remaining notes are on the crystal's structure and ground state.", "A real form can lie above another if it is made at high pressure or temperature. DFT can also misrank two forms, as r²SCAN puts rutile above anatase, and hcp Co above bcc.", "The ground state's two gaps alone don't show whether spin–orbit coupling has inverted the bands."], "caution": "Some of these results are doubtful; see the notes after them.", "structure": {"cell": {"a": 4.048, "c": 29.965}, "sites": [["As", "6c", 0, 0, 0.3949], ["Te", "3a", 0, 0, 0], ["Te", "6c", 0, 0, 0.2188]], "relaxed_in": "r²SCAN+rVV10", "starting_structure": "a calculated one from the Materials Project"}, "values": {"conductivity_W_per_m_K": null}, "ground_state": {"method": "r²SCAN+rVV10", "program": "our DFT code", "energy_above_hull_meV_per_atom": 17, "magnetic_order": "none"}, "notes_on_the_results": {"notes": ["No conductivity was calculated, since the Boltzmann equation needs every phonon to be real.", "There are imaginary modes at 2 of the 4 wavevectors that were calculated. The lowest calculated mode is 20i cm⁻¹ at q = (0, 1/2, 1). It has 91% of its kinetic energy on As, and moves the atoms mostly along c. As moves furthest. So the crystal would probably distort at 0 K, unless zero-point motion prevents it. Heat can make such a structure stable, which harmonic phonons can't show.", "The remaining notes are on the crystal's structure and ground state.", "The crystal lies 17 meV per atom above another structure of this formula, a measured one (COD 9017478) in space group C2/m, whose strongest bonds, judged by their lengths, form chains.", "In r²SCAN+rVV10, a gap as narrow as this crystal's is often half the real one, or less."]}, "run_times": {"this_property": ["Our DFT code, r²SCAN+rVV10 single point (5 atoms, 400 k-points): 10 s on 4 vCPUs (AMD EPYC).", "Our DFT code, r²SCAN+rVV10 single point, 21 runs: from 8 s (5 atoms, 400 k-points) to 21 s (10 atoms, 200 k-points) on 16 vCPUs (AMD EPYC), summing to 5.4 min.", "Our DFT code, r²SCAN DFPT permittivity and Born charges with their ground state (5 atoms, 338 k-points, 800-point k-mesh for the density and further k-points of its own for the field's response): 65 s on 16 vCPUs (Intel Xeon).", "phonopy, phonon spectrum and thermal properties from given force constants (5 atoms): 2 s on 4 vCPUs (AMD EPYC).", "phonopy, phonon density of states from given force constants (5 atoms): 2 s on 4 vCPUs (AMD EPYC).", "Together these used 1.8 vCPU-hours."]}}